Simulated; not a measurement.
{"subject": "Diffusion of one Os adatom on Ta(110)", "series": ["Adatoms on Ta(110), in which the adatom changes", "Os adatoms on metals' bcc (110) faces, in which the substrate's metal changes"], "substrate": "The cell has Ta₆₄ and one adatom, in 11.41 × 11.41 Å at 109°, and is 22.5 Å high. It was cut from the bcc crystal (a = 3.294 Å in r²SCAN+rVV10), with close-packed rows along x, and its lowest 32 atoms are held. The clean slab was relaxed in each semilocal method, also from one random shake, which found nothing lower by over 0.02 eV. No other reconstruction was tried, whatever the real face does.", "method": {"r²SCAN+rVV10": "Plane-wave PAW in the DFT code, with a cutoff of 570 eV (the middle of a smooth one), 3 × 3 k-points centred on Γ, Gaussian smearing of 0.15 eV extrapolated to zero, and a dipole correction. Sites and saddles were run without spin, unless a test of each found a lower magnetic state. Each site and saddle is converged to 0.03 eV/Å on DFT's own forces, and each saddle's DFT curvature along its path is negative or nearly zero, unless a doubt says otherwise. Forces had an SCF tolerance of 1e-6 eV an atom, which is looser than the default. Each energy had the default, and the program's search for lower electronic states.", "PBEsol": "Converged in the same way at its own lattice constant (-0.4%), with a cutoff of 420 eV. Its points began at r²SCAN+rVV10's, and it had no search of its own for other sites or paths.", "RPBE": "Converged in the same way at its own lattice constant (+1.4%), with a cutoff of 420 eV. Its points began at r²SCAN+rVV10's, and it had no search of its own for other sites or paths.", "search": "The learned potential PET-MAD-S v1.6.0, corrected to this case's 9 r²SCAN+rVV10 points, proposed the structures. From 6 unlike places it found 1 site and traced 2 paths between sites, and 1 exchange with one surface atom, of which DFT followed the lowest if it came within about 0.6 eV of the hops. Every energy here is DFT's, but which sites a saddle joins, and the stability of each point in other directions, rest on that corrected potential. An exchange that DFT didn't follow can still end far below the adatom's lowest site.", "left_out": "The energies have no zero-point or thermal part, and no spin–orbit coupling. The cell is neutral, and the surface has no defects but those named."}, "known_errors": ["Against 87 measured barriers on flat faces, mostly of metals, r²SCAN+rVV10's median error is 26% (0.08 eV), more often too high than too low, which misses our mark of 20%. Between cases that share an adatom or a substrate and differ by over 0.1 eV, it has the right order in 169 of 186 pairs, with a mean error of 47% of the mean difference. The measurements have errors too, and those of different laboratories sometimes differ severalfold. On the 67 that all three have, the median errors are 25% in r²SCAN+rVV10, 26% in PBEsol and 19% in RPBE.", "Against 26 measured adsorption energies of metal atoms, nearly all on metals, r²SCAN+rVV10's median error is 26% (0.53 eV; always guessing the measured median gives 15%), and it binds too strongly in 21. That misses our mark of 10%.", "A harder search from other starts, begun on another potential, was made for 24 random cases of this sort. It changed none of 31 barriers by over 0.03 eV, and 2 more had a value in only one of the searches. Rearranged structures are only met by chance, and it met one over 0.1 eV below the usual search's lowest in 1 of those cases. In one its lowest site was 1.6 eV (20%) higher.", "In 15 random cases on flat metals, two more layers with a finer k-mesh and more vacuum changed barriers by a mean of 0.01 eV (2% of their mean size) and at most 0.03 eV, and adsorption energies by a mean of 0.04 eV (1% or less of their mean size) and at most 0.14 eV. In 1 case the larger cell gave no barrier. In one more the two cells' lowest sites were unlike structures, 2.8 eV apart.", "In 11 random cases on flat metals, a wider cell changed barriers by a mean of 0.01 eV (3% of their mean size) and at most 0.07 eV, and adsorption energies by a mean of 0.04 eV (1% of their mean size) and at most 0.11 eV. In one more the two cells' lowest sites were unlike structures, 1.1 eV apart."], "meanings": "An adsorption energy is from the clean slab and the free atom, and is negative where the atom binds. A barrier for hopping is the highest saddle on the lowest route that was found from the adatom's lowest site to a copy of it, less that site's energy. A structure counts as rearranged, and not as a site, if an atom of the slab has left its place, or if the adatom lies over 2 Å below where it would touch the slab from above (by covalent radii).", "energies_eV": {"barrier for hopping, in the easiest direction": {"r²SCAN+rVV10": 0.857, "PBEsol": 0.849, "RPBE": 0.823}, "adsorption energy": {"r²SCAN+rVV10": -8.317, "PBEsol": -8.975, "RPBE": -7.596}}, "agreement_between_methods": ["The barrier for hopping spans 0.034 eV among these 3 methods, or 4% of their mean size.", "The adsorption energy spans 1.379 eV among these 3 methods, or 17% of their mean size.", "They agree on the sign of each energy that more than one of them gives."], "rates_per_second": {"about": "At 25, 100, 250 and 400 °C, for crossing one copy of that saddle from the site that its barrier counts from, by transition-state theory with no tunnelling or recrossing. Every method takes r²SCAN+rVV10's prefactors, which treat the adatom alone, on a held slab, as a quantum harmonic oscillator. The prefactors haven't been checked against measurements, and an error of 0.1 eV in a barrier changes a rate 49-fold at 25 °C and 5.6-fold at 400 °C.", "hopping, in the easiest direction": {"prefactor": "1.5e12, 1.5e12, 1.5e12, 1.5e12 (from vibrations of 1.5, 3.8 and 5.3 THz at the site, and 3.7 and 5.6 THz across the saddle)", "r²SCAN+rVV10": "5.0e-3, 4.1e0, 8.5e3, 5.9e5", "PBEsol": "6.8e-3, 5.2e0, 1.0e4, 6.7e5", "RPBE": "1.9e-2, 1.2e1, 1.8e4, 1.1e6", "fastest_over_slowest": "3.8, 2.9, 2.1, 1.8"}}, "routes_in_r²SCAN+rVV10": {"barrier for hopping, in the easiest direction": "Routes of this height span the whole plane. On the corrected potential one of them has 1 move, of 2.9 Å, and advances by (-2.9, 0.0) Å."}, "sites_and_saddles_in_r²SCAN+rVV10": {"lowest site": {"place": "a long bridge (the lattice's own site)", "nearest_neighbours_A": "2 Ta at 2.43, 2 Ta at 2.75", "height_over_the_clean_slab's_outermost_atom_A": 1.68, "most_displaced_atom_of_the_slab": "Ta, by 0.15 Å", "adatom's_Bader_charge_e": -1.2, "adatom's_Hirshfeld_moment_muB": 0.0, "change_in_the_work_function_eV": -0.27, "atoms_around_the_adatom_A": "Os 0.00 0.00 0.00; Ta -1.00 -1.41 -1.71; Ta 0.99 1.41 -1.71; Ta 1.86 -1.32 -1.54; Ta -1.86 1.32 -1.54; Ta 0.00 0.00 -3.97"}, "saddle of the hop": {"energy_over_the_lowest_site_eV": 0.857, "place": "a short bridge", "nearest_neighbours_A": "2 Ta at 2.38", "height_over_the_clean_slab's_outermost_atom_A": 1.76, "most_displaced_atom_of_the_slab": "Ta, by 0.26 Å", "adatom's_Bader_charge_e": -1.13, "adatom's_Hirshfeld_moment_muB": 0.0, "change_in_the_work_function_eV": -0.26, "adatom's_rough_share_of_the_motion_along_the_path": 0.93, "atoms_around_the_adatom_A": "Os 0.00 0.00 0.00; Ta 0.58 -1.45 -1.80; Ta -0.58 1.45 -1.80; Ta 2.21 1.22 -1.60; Ta -2.21 -1.22 -1.61; Ta 3.45 -1.38 -1.73; Ta -3.45 1.38 -1.73"}}, "clean_surface": {"work_function_eV": {"r²SCAN+rVV10": 4.99, "PBEsol": 4.88, "RPBE": 4.65}, "top_layer's_d_band_centre_from_the_Fermi_level_eV": {"r²SCAN+rVV10": {"Ta": 1.23}}}, "free_atom": {"moment_muB": {"r²SCAN+rVV10": 4.0, "PBEsol": 4.0, "RPBE": 4.0}}, "run_times": ["r²SCAN+rVV10 relaxation of a bulk metal in the DFT code (1 atoms): 12 s on 8 vCPUs (AMD EPYC).", "r²SCAN+rVV10 relaxation of a clean slab (64 atoms): 846 s on 16 vCPUs (AMD EPYC).", "search for sites and paths on the learned potential PET-MAD-S v1.6.0 (65 atoms): 100 s on 8 vCPUs (Intel Xeon).", "r²SCAN+rVV10 single points that steer the search in the DFT code, 3 runs (65 atoms): 13 to 30 s each on one H100.", "search for sites and paths on the learned potential PET-MAD-S v1.6.0, corrected to the DFT points so far, 2 runs (65 atoms): 113 to 115 s each on 8 vCPUs (Intel Xeon).", "r²SCAN+rVV10 points that settle a minimum, and its search for lower states, in the DFT code (65 atoms): 75 s on one H100.", "r²SCAN+rVV10 points that settle a saddle, and its search for lower states, in the DFT code (65 atoms): 77 s on one H100.", "r²SCAN+rVV10 single point of a clean slab, with the search for lower states, in the DFT code (64 atoms): 2,368 s on 16 vCPUs (AMD EPYC).", "r²SCAN+rVV10 states of a free atom in the DFT code (1 atoms): 363 s on 8 vCPUs (AMD EPYC).", "r²SCAN+rVV10 single points for the adatom's vibrations in the DFT code, 2 runs (65 atoms): 35 to 39 s each on one H100.", "PBEsol relaxation of a bulk metal in the DFT code (1 atoms): 8 s on 8 vCPUs (AMD EPYC).", "PBEsol relaxation of a clean slab, 2 runs (64 atoms): 30 to 420 s each on 16 vCPUs (AMD EPYC).", "PBEsol single point of a clean slab, with the search for lower states, in the DFT code (64 atoms): 391 s on 16 vCPUs (AMD EPYC).", "PBEsol states of a free atom in the DFT code (1 atoms): 23 s on 8 vCPUs (AMD EPYC).", "PBEsol points that settle a minimum, and its search for lower states, in the DFT code (65 atoms): 43 s on one H100.", "PBEsol points that settle a saddle, and its search for lower states, in the DFT code (65 atoms): 41 s on one H100.", "RPBE relaxation of a bulk metal in the DFT code (1 atoms): 9 s on 8 vCPUs (AMD EPYC).", "RPBE relaxation of a clean slab, 2 runs (64 atoms): 38 to 529 s each on 16 vCPUs (AMD EPYC).", "RPBE single point of a clean slab, with the search for lower states, in the DFT code (64 atoms): 413 s on 16 vCPUs (AMD EPYC).", "RPBE states of a free atom in the DFT code (1 atoms): 55 s on 8 vCPUs (AMD EPYC).", "RPBE points that settle a minimum, and its search for lower states, in the DFT code (65 atoms): 38 s on one H100.", "RPBE points that settle a saddle, and its search for lower states, in the DFT code (65 atoms): 41 s on one H100."]}